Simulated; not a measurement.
{"formula": "Bi2O2Se", "space_group": "I4/mmm", "property": "Seebeck coefficient against doping and temperature", "of": {"carriers": "electrons"}, "method": {"name": "Boltzmann equation at a constant relaxation time, on HSE06's bands with spin–orbit coupling, as our own script fitted them to its levels and r²SCAN's", "program": "The DFT code and BoltzTraP2 26.3.1", "known_error": "In our tests on 16 doped crystals with gaps under 1 eV in r²SCAN, it missed 66 measured coefficients by 20 μV/K in the median, and nine in ten by under 70."}, "notes": ["BoltzTraP2 interpolated the bands from 438 k-points that symmetry leaves distinct, and misses further points near the edges by about 1 meV.", "Each mass is that of one parabolic band with as many electrons and the same conductivity or Seebeck coefficient. Those are of the electrons alone, and count the undoped crystal's own among them.", "The values without an axis are for grains of all orientations side by side.", "While one sign of carrier conducts, the coefficient depends on how the relaxation time changes with energy, and not on its length. The second set of values has scattering in proportion to the density of states, which in doped crystals missed measurements by more, nearly always falling short, and sometimes had the wrong sign.", "Doping only moves the Fermi level in the static crystal's bands, which is crude at 10²¹ per cm³. Phonon drag and polarons are left out, and whether the crystal can be so doped or so heated isn't calculated.", "The remaining notes are on the crystal's structure and ground state.", "Without spin–orbit coupling, the gap in r²SCAN of a compound of Pb, Bi or Po can be far wider than the real one, as it is in PbTe and Bi₂Te₃.", "With spin–orbit coupling a gap in r²SCAN is usually too narrow, so it needn't be nearer the real one than the gap without."], "caution": "Some of these results are doubtful; see the notes after them.", "values": {"net_doping_per_cm3": [1e+18, 1e+19, 1e+20, 1e+21], "seebeck_coefficient_microvolt_per_K": {"300 K": [-298, -124, -45, null], "600 K": [-394, -207, -96, null], "900 K": [-378, -277, -142, null]}, "seebeck_coefficient_with_scattering_by_density_of_states_microvolt_per_K": {"300 K": [-247, -85, 11, null], "600 K": [-332, -147, -10, null], "900 K": [-364, -193, -39, null]}, "seebeck_coefficient_by_axis_microvolt_per_K": {"a": {"300 K": [-298, -125, -47, null], "600 K": [-395, -209, -98, null], "900 K": [-373, -279, -144, null]}, "c": {"300 K": [-294, -120, -29, null], "600 K": [-383, -195, -77, null], "900 K": [-420, -260, -133, null]}}, "conductivity_over_relaxation_time_1e18_per_ohm_m_s": {"300 K": [0.14, 1.4, 11, null], "600 K": [0.13, 1.3, 11, null], "900 K": [0.16, 1.2, 10, null]}, "conductivity_over_relaxation_time_by_axis_1e18_per_ohm_m_s": {"a": {"300 K": [0.19, 1.8, 15, null], "600 K": [0.18, 1.7, 15, null], "900 K": [0.22, 1.6, 14, null]}, "c": {"300 K": [0.055, 0.52, 3.2, null], "600 K": [0.049, 0.46, 3.1, null], "900 K": [0.052, 0.4, 3.0, null]}}, "undoped_seebeck_coefficient_microvolt_per_K": {"600 K": -319, "900 K": -223}, "undoped_seebeck_coefficient_with_scattering_by_density_of_states_microvolt_per_K": {"600 K": -658, "900 K": -427}, "undoped_seebeck_coefficient_by_axis_microvolt_per_K": {"a": {"600 K": -282, "900 K": -200}, "c": {"600 K": -674, "900 K": -442}}, "undoped_conductivity_over_relaxation_time_1e18_per_ohm_m_s": {"600 K": 0.0035, "900 K": 0.088}, "undoped_conductivity_over_relaxation_time_by_axis_1e18_per_ohm_m_s": {"a": {"600 K": 0.0047, "900 K": 0.12}, "c": {"600 K": 0.00099, "900 K": 0.024}}, "undoped_carriers_of_each_sign_per_cm3": {"600 K": 2e+16, "900 K": 5.6e+17}, "fermi_level_above_the_conduction_band_bottom_eV": {"300 K": [-0.02, 0.07, 0.3, null], "600 K": [-0.1, 0.04, 0.27, null], "900 K": [-0.2, -0.02, 0.24, null]}, "conductivity_mass_in_electron_masses": {"300 K": [0.2, 0.2, 0.25, null], "600 K": [0.21, 0.22, 0.26, null], "900 K": [0.23, 0.23, 0.27, null]}, "seebeck_mass_in_electron_masses": {"300 K": [0.22, 0.22, 0.33, null], "600 K": [0.23, 0.24, 0.37, null], "900 K": [0.27, 0.28, 0.41, null]}, "highest_power_factor_over_relaxation_time_1e10_W_per_m_K2_s": {"300 K": 4.6, "600 K": 15, "900 K": 30}, "doping_at_that_power_factor_per_cm3": {"300 K": 3e+20, "600 K": 3e+20, "900 K": 4e+20}, "seebeck_coefficient_at_that_power_factor_microvolt_per_K": {"300 K": -42, "600 K": -71, "900 K": -91}, "with_a_coefficient_of_at_least_100_microvolt_per_K": {"highest_power_factor_over_relaxation_time_1e10_W_per_m_K2_s": {"300 K": 2.2, "600 K": 8.6, "900 K": 30}, "doping_at_that_power_factor_per_cm3": {"300 K": 9e+18, "600 K": 8e+19, "900 K": 3e+20}, "seebeck_coefficient_at_that_power_factor_microvolt_per_K": {"300 K": -132, "600 K": -101, "900 K": -101}}, "gap_of_these_bands_eV": 0.82}, "structure": {"cell": {"a": 3.893, "c": 12.287}, "sites": [["Bi", "4e", 0, 0, 0.3524], ["O", "4d", 0, 0.5, 0.25], ["Se", "2a", 0, 0, 0]], "relaxed_in": "r²SCAN", "starting_structure": "a calculated one from the Materials Project"}, "ground_state": {"method": "r²SCAN", "program": "dft", "energy_above_hull_meV_per_atom": 0, "magnetic_order": "none"}, "notes_on_the_results": {"notes": ["The bands are r²SCAN's, corrected by a fit to HSE06's own levels at 57 k-points. Near the edges the fit misses a point that is left out of it by about 2 meV, on average.", "The bands have a gap of 0.82 eV, against a gap of 0.58 eV in r²SCAN with spin–orbit coupling.", "Within 0.3 eV of their bottom, the conduction bands have minima at Γ (one valley).", "The undoped crystal's own electrons and holes change the coefficient by 10 μV/K or more up to 10¹⁸ per cm³ at 900 K, and the second set's often at heavier doping and lower temperature too. Those values hang on the gap, and on giving electrons and holes the same relaxation time.", "The undoped values hang on the gap, and the coefficient above all on the assumption that electrons and holes have the same relaxation time. At 600 K they hold only for a perfect crystal, since a real one's defects can outnumber so few carriers. At 300 K the gap is too wide for the sums to give them.", "A null Seebeck coefficient at one doping is where the Fermi level would lie over 0.5 eV beyond the gap, which wasn't calculated.", "The highest power factor is sought among the dopings of 10¹⁷ to 10²¹ per cm³ that give the coefficient the carriers' own sign, and leave the Fermi level within 0.5 eV of the gap. At 300, 600 and 900 K its coefficient is under 100 μV/K in size, so the carriers' own conduction of heat would leave a poor thermoelectric."]}, "run_times": {"this_property": ["r²SCAN+SOC single point with band energies, 5 runs (5 atoms, 243 k-points): from 18 s (bands at 5 k-points) to 61 s (bands at 48 k-points) on 4 vCPUs, summing to 2.9 min.", "r²SCAN+SOC single point with band energies, 3 runs (5 atoms, 243 k-points): from 13 s (bands at 130 k-points) to 46 s (bands at 164 k-points) on 16 vCPUs, summing to 81 s.", "Gaussian-process model of a hybrid's correction to the bands, 3 runs: 2 s each on 4 vCPUs (AMD EPYC), summing to 6 s.", "HSE06+SOC single point with band energies, 2 runs (5 atoms, 75 k-points, light settings): 2.6 min (bands at 20 k-points) and 4.9 min (bands at 25 k-points) on 16 vCPUs (AMD EPYC).", "BoltzTraP2, band interpolation and Boltzmann transport (5 atoms, 4 bands, 438 irreducible k-points): 21 s on 4 vCPUs (AMD EPYC).", "BoltzTraP2, band interpolation and search for valleys (5 atoms, 4 bands, 438 irreducible k-points): 19 s on 4 vCPUs (AMD EPYC).", "Together these used 2.6 vCPU-hours."]}}